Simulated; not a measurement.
{"formula": "V4CrAl", "space_group": "C2/m", "property": "magnetic ground state among collinear orders", "method": {"name": "r²SCAN", "program": "dft", "known_error": "On metals of V to Ni other than oxides and halides in our tests, it told rightly whether a magnet has a net moment or is an antiferromagnet in 82 of 96, made strong magnets' net moments 14% too large on average, and gave moments to 13 of 22 that have no magnetic order. Its competing phases and elements may have used any of our builds. Put on one zero, their energies agreed within 0.13 meV per atom in nine of ten, but about one magnetic run in fifty ended in another state."}, "notes": ["The moments are spins alone, and a site's is that within a sphere whose radius is about 0.4 of its atom's shortest bond.", "A label such as V1 counts that element's sites, in the structure's order.", "r²SCAN puts the magnetic metals Cr, Fe and Co too low in energy beside many of their compounds, so one that has been made can seem unstable, most of all where that element is among its competing phases.", "Plain r²SCAN's moments in the antiferromagnetic metals that we tested were about right where the measured ones are large, but 1 to 2 μB too high where those are about 2 μB or less. Plain r²SCAN also gives moments, small or large, to many metals that have no magnetic order."], "caution": "Some of these results are doubtful; see the notes after them.", "values": {"magnetic_order": "antiferromagnetic", "kind_of_order_is_decided_in_this_method": true, "net_moment_μB_per_formula_unit": 0.0, "site_moments_μB": {"V1": [1.14, -1.14], "V2": [0.79, -0.79], "Cr": [2.05, -2.05]}, "list_of_orders": [{"order": "the ground state's order (spins opposed in none of the V1–V1 pairs at 2.48 Å, all of the Cr–V1 pairs at 2.50 Å, none of the V1–V2 pairs at 2.57 Å, all of the Cr–V2 pairs at 2.58 Å and all of the V1–V2 pairs at 2.61 Å)", "energy_meV_per_magnetic_atom": -10.9}, {"order": "Cr opposed to V (spins opposed in none of the V1–V1 pairs at 2.48 Å, all of the Cr–V1 pairs at 2.50 Å, none of the V1–V2 pairs at 2.57 Å, all of the Cr–V2 pairs at 2.58 Å and none of the V1–V2 pairs at 2.61 Å) (0.7 μB on V)", "energy_meV_per_magnetic_atom": 0}, {"order": "spins opposed in half of the V1–V1 pairs at 2.48 Å, all of the Cr–V1 pairs at 2.50 Å, none of the V1–V2 pairs at 2.57 Å, half of the Cr–V2 pairs at 2.58 Å and none of the V1–V2 pairs at 2.61 Å (0.6 μB on V and 1.2 μB on Cr)", "energy_meV_per_magnetic_atom": 10.7}]}, "structure": {"cell": {"a": 8.978, "b": 4.234, "c": 5.231, "beta": 124.66}, "sites": [["V", "4i", 0.3244, 0, 0.1521], ["V", "4i", 0.3424, 0, 0.6593], ["Cr", "2a", 0, 0, 0], ["Al", "2c", 0, 0, 0.5]], "relaxed_in": "r²SCAN", "starting_structure": "a calculated one from the Alexandria database"}, "ground_state": {"method": "r²SCAN", "program": "dft", "energy_above_hull_meV_per_atom": 107}, "notes_on_the_results": {"notes": ["By their coarse meshes of k-points, the list's energies can be several meV off.", "Spins are parallel out to 2.53 Å, and opposed in all of the Cr–V1 pairs at 2.55 Å and in half of the V1–V2 pairs at 2.56 Å.", "This is the lowest state found from 35 collinear starts. The list's distances and energies, per V or Cr atom, are from rougher runs with fewer k-points, on the structure relaxed from parallel spins. With the two compared states relaxed and with the full k-points, this state lies 16.4 meV per V or Cr atom below the state that parallel spins led to. Some spins of a parallel start turned over by themselves, so there is no relaxed parallel state to compare with. The list leaves out further states, from +13.5 up."]}}